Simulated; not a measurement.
{"formula": "Ho2ReC2", "space_group": "Pnma", "property": "pair of antisites", "of": {"defect": "Ho and Re on each other's sites", "charge": 0}, "method": {"name": "r²SCAN supercell, relaxed in a fixed cell", "program": "our DFT code", "known_error": "It wasn't checked against measurement; in our tests larger cells changed it by up to 0.52 eV, and may change it by more where the two atoms aren't neighbours or leave their sites."}, "notes": ["Two nearby atoms of unlike elements, from among Ho and Re, were exchanged in a supercell of 80 atoms that repeats every 11.8 Å, and all atoms were relaxed in the fixed cell.", "An element's sites are numbered in the order in which the structure lists them.", "The values leave out spin–orbit coupling.", "The remaining notes are on the crystal's structure and ground state.", "Ho is calculated as trivalent, with its 4f electrons held in the core, so their moment and levels are left out. Its PAW file is pslibrary's, regenerated with an added f projector that was set by agreement with VASP.", "The ground state's values with spin–orbit coupling are our DFT code's without it, plus the changes that VASP finds in r²SCAN, since our DFT code can't add it with our PAW files that hold 4f electrons in the core."], "values": {"energy_to_exchange_two_nearby_atoms_eV": 4.92}, "structure": {"cell": {"a": 6.526, "b": 5.073, "c": 9.798}, "sites": [["Ho", "4c", 0.0334, 0.25, 0.216], ["Ho", "4c", 0.1793, 0.25, 0.5565], ["Re", "4c", 0.2202, 0.25, 0.8662], ["C", "4c", 0.3225, 0.25, 0.049], ["C", "4c", 0.4528, 0.25, 0.7409]], "relaxed_in": "r²SCAN", "starting_structure": "a calculated one from the Materials Project"}, "ground_state": {"method": "r²SCAN", "program": "our DFT code", "energy_above_hull_meV_per_atom": 0, "magnetic_order_without_4f_moments": "none"}, "notes_on_the_results": {"notes": ["The cheapest pair is Ho1–Re (3.13 Å), whose exchange takes 4.92 eV.", "The mean distance to the atoms that were nearest to each site goes from 2.57 to 2.32 Å with Re on Ho1's site (4 C, which end at 1.93 to 3.19 Å) and from 1.97 to 2.42 Å with Ho on Re's site (3 C, which end at 2.25 to 2.63 Å). Those atoms are each site's nearest before the swap, and needn't be so afterwards. The distances that shorten by 0.4 Å or more, to under 3.6 Å, are 1 C–Re from 2.55 to 1.93 Å, 1 C–Re from 2.68 to 1.95 Å, 1 Ho–Re from 3.65 to 3.10 Å, 1 C–Ho from 4.08 to 2.72 Å, 1 C–Ho from 4.09 to 2.97 Å and 2 C–C from 3.61 to 2.93 Å. In all, 1 Re and 1 C move by 0.7 to 1.4 Å.", "It has a moment of 0.22 μB.", "A learned potential (PET-OMat) gave DFT its first guesses. It also pushed the atoms around this pair to look for other minima, and the lowest that it reached in that way led DFT to a higher form. Also relaxed: Ho1–Re (3.13 Å) from a pushed guess, 0.26 eV higher; Ho2–Re (3.22 Å), 0.45 eV higher; Ho2–Re (3.09 Å), 0.72 eV higher; Ho1–Re (3.34 Å) from its first guess, 0.76 eV higher; Ho1–Re (3.34 Å) from a pushed guess, 0.85 eV higher; Ho2–Re (3.05 Å), 0.88 eV higher. That comparison is only on the relaxation's coarser k-points."]}, "run_times": {"this_property": ["The learned potential PET-OMat, relaxations of a supercell with an antisite pair (80 atoms, 5 defect positions): 76 s on 16 vCPUs (Intel Xeon).", "Our DFT code, r²SCAN relaxation in a fixed cell, 10 runs (80 atoms, 16 k-points): from 61 s (5 steps) to 12 min (spin-polarised, 6 steps) on 16 vCPUs, summing to 40 min.", "Our DFT code, r²SCAN single point, 15 runs: from 56 s (20 atoms, 500 k-points) to 17 min (80 atoms, 16 k-points, spin-polarised) on 16 vCPUs (Intel Xeon), summing to 2.3 h.", "Our DFT code, r²SCAN single point (20 atoms, 64 k-points): 27 s on 4 vCPUs (Intel Xeon).", "Our DFT code, r²SCAN single point (80 atoms, 5×5×5 k-mesh, spin-polarised): 42 min on 32 vCPUs (Intel Xeon).", "Together these used 70 vCPU-hours.", "Its runs, timed or not, include those on the perfect crystal."]}}